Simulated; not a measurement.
{"formula": "Na2MgAlF7", "space_group": "Imma", "property": "lattice thermal conductivity", "of": {"temperature_K": 300}, "method": {"name": "harmonic phonons by finite displacements in r²SCAN", "program": "Our DFT code for the forces and phonopy 4.13 for the interpolation, with our own scripts for the force constants and sums", "known_error": "In our tests of r²SCAN, 11 of 136 crystals with a measured structure had an imaginary mode, and in 7 crystals whose lowest mode was at 20i to 73i cm⁻¹, VASP's lay within 9 cm⁻¹ of it."}, "notes": ["Wavevectors q are in the reciprocal axes of the conventional cell. After ≡ comes the shortest equivalent one.", "The remaining notes are on the crystal's structure and ground state.", "The gap of a halide in r²SCAN is typically 25 to 35% too narrow, by our tests."], "caution": "Some of these results are doubtful; see the notes after them.", "values": {"conductivity_W_per_m_K": null}, "structure": {"cell": {"a": 7.027, "b": 9.977, "c": 7.299}, "sites": [["Na", "4a", 0, 0, 0], ["Na", "4c", 0.25, 0.25, 0.25], ["Mg", "4d", 0.25, 0.25, 0.75], ["Al", "4b", 0, 0, 0.5], ["F", "4e", 0, 0.25, 0.8638], ["F", "8h", 0, 0.0867, 0.2784], ["F", "16j", 0.186, 0.1125, 0.569]], "relaxed_in": "r²SCAN", "starting_structure": "a measured one from the Crystallography Open Database"}, "ground_state": {"method": "r²SCAN", "program": "our DFT code", "energy_above_hull_meV_per_atom": 0, "magnetic_order": "none"}, "notes_on_the_results": {"notes": ["No conductivity was calculated, since the Boltzmann equation needs every phonon to be real.", "There are imaginary modes at 1 of the 5 wavevectors that were calculated. The lowest calculated mode is 17i cm⁻¹ at the zone-boundary point q = (0, 0, 1) ≡ (0, 1, 0). It has 68% of its kinetic energy on F, 21% on Na and 11% on Al. Na moves furthest. So the crystal would probably distort at 0 K, unless zero-point motion prevents it. Heat can make such a structure stable, which harmonic phonons can't show."]}, "run_times": {"this_property": ["Our DFT code, r²SCAN single point (22 atoms, 4×4×4 k-mesh): 16 s on 4 vCPUs (AMD EPYC).", "Our DFT code, r²SCAN single point, 92 runs: from 6 s (22 atoms, 4×4×4 k-mesh) to 24 s (44 atoms, 32 k-points) on 16 vCPUs (AMD EPYC), summing to 26 min.", "Our DFT code, r²SCAN DFPT permittivity and Born charges with their ground state (22 atoms, 48 k-points, further k-points of its own for the field's response): 14 s on 16 vCPUs (AMD EPYC).", "phonopy, phonon spectrum and thermal properties from given force constants (22 atoms): 7 s on 4 vCPUs (AMD EPYC).", "phonopy, phonon density of states from given force constants (22 atoms): 4 s on 4 vCPUs (AMD EPYC).", "Together these used 7.0 vCPU-hours."]}}